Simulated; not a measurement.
{"case": "N in place of As or P at the interface of In₀.₅Ga₀.₅As on InP(001)", "method": "The results below are calculated by density functional theory, and not measured. Each follows the name of its functional. The learned potential PET-MAD relaxed 72 starting structures. From its lowest, r²SCAN in our DFT code (PAW, 500 eV, Gaussian smearing of 0.1 eV) relaxed 6 to 0.02 eV/Å on a shifted 3×3 k-mesh, and gave the listed sites' values on 5×5. The cell keeps the clean superlattice's size. HSE06, also in our DFT code, ran on the whole cell at r²SCAN's structures. Its value is its difference from r²SCAN on 2×2, added to r²SCAN's. Taking that on 2×2 with another shift instead moves the energies and shifts that are given by up to 0.01 eV. Band edges are the bulk crystal's in the same functional, placed in the cell by the potential at its atoms. For the lower density, only each region's lowest site, and any undistorted rival of a distorted one, were relaxed again by r²SCAN in a wider cell, with spin where they had it and values on 3×3. The meshes leave a change of under about 0.03 eV between the densities unresolved. A site has spin only where a moment is given. Nothing has spin–orbit coupling.", "check_against_measurements": "Eight partition energies, of B, P and As between Si or Ge and SiGe and of Be and Zn at junctions on GaAs and InP, were compared with values worked out from measured concentrations, after scaling to the measured alloy where that differed. r²SCAN had the preferred side right in all eight and missed them by 0.05 eV (root mean square), and HSE06 by 0.07 eV, against 0.12 eV for guessing no preference. Arsenic was tested only against Ge, and the values on Si are means over two ordered alloys, of which that with 25% Ge gave P no preference. No measurement tested the segregation energies to the interface itself, the shifts, the offsets, any interstitial, any other dopant or host, or any other sort of junction.", "numerical_checks": "In 13 cases at such junctions, r²SCAN single points in VASP came within 0.02 eV of our DFT code's for one segregation energy each and any shift, and a finer k-mesh moved those by up to 0.02 eV. A longer search found no lower site for that energy. In eight more, with Li, Na, Cu, Br, Tl, Pb, Sc and Cd, r²SCAN in VASP came within 0.03 eV.", "limits": "This is one ordered interface at 0 K, with one dopant atom in each cell. It has no steps, dislocations, vacancies, clusters or second phases, which can dominate a real sample, and nothing tests whether so much of the dopant would dissolve.", "interface": "Calculated figures here are r²SCAN's, unless another method is named. The cell is a coherent (001) superlattice of 28 Å of InP and 31 Å of In₀.₅Ga₀.₅As, in the zinc-blende structure, at r²SCAN's lattice constant of InP (a = 5.907 Å). The In₀.₅Ga₀.₅As is stretched by 0.3% in the plane. The In₀.₅Ga₀.₅As is an ordered stand-in for the random alloy, in which every As has two In and two Ga neighbours. Its cations have the CuAu order, along an axis in the interface's plane. At both interfaces the InP ends in In, which bonds to As. The atoms and the period were relaxed in r²SCAN from the ideal lattice's sites. No intermixed or stepped interface was tried, and there are no dislocations.", "definitions": "The segregation energy is that of the cell with N on the lowest site found at the interface, less that with it on the lowest found in one side's interior, both in place of As or P. It is negative where the dopant prefers the interface, which reaches from about 5.4 Å under the boundary to 3.0 Å over it. The boundary is the height at which InP, below, meets In₀.₅Ga₀.₅As. The energies in sites count from that lowest site at the interface. Every cell is neutral and has one dopant, so in an interior too the dopants form a sheet. Its carriers can pass to the other side, 1 to 2 nm away, so that reference isn't a bulk crystal's at a set Fermi level. The shift is the rise that the dopant gives to the bands of In₀.₅Ga₀.₅As against those of InP, from the electrostatic potential at each side's deep atoms, followed along its slope to the boundary. Only one of the cell's two interfaces is doped. An offset is the edge of In₀.₅Ga₀.₅As less that of InP. Sites that replace different atoms are compared at the chemical potentials that the crystals InP, InAs and GaAs set. It wasn't tried in place of In or Ga or as an interstitial, where it may lie lower.", "dopant_density_in_1e14_per_cm2": 1.43, "segregation_energy_eV": {"from the interior of InP": {"r2SCAN": -0.01, "HSE06": -0.01}, "from the interior of In₀.₅Ga₀.₅As": {"r2SCAN": -0.11, "HSE06": -0.09}}, "band_offset_shift_eV": {"r2SCAN": -0.01, "HSE06": -0.01}, "lowest_site_at_the_interface": {"relaxed_in": "r2SCAN", "place": "the fourth atomic layer of InP", "sort": "in place of P", "height_over_the_boundary_A": -5.2, "neighbours": "4 In at 2.25 to 2.26 Å", "replaces_atom": 61}, "partition_energy_eV": {"inside In₀.₅Ga₀.₅As less inside InP": {"r2SCAN": 0.11, "HSE06": 0.08}}, "band_offsets_eV": {"r2SCAN": {"clean": {"valence": 0.36, "conduction": -0.4}, "doped": {"valence": 0.35, "conduction": -0.41}}, "HSE06": {"clean": {"valence": 0.4, "conduction": -0.36}, "doped": {"valence": 0.39, "conduction": -0.37}}}, "at_a_lower_density_in_r2SCAN": {"dopant_density_in_1e14_per_cm2": 0.72, "segregation_energy_eV": {"from the interior of InP": -0.01, "from the interior of In₀.₅Ga₀.₅As": -0.09}, "band_offset_shift_eV": -0.01, "neighbours_at_the_interface": "4 In at 2.24 to 2.25 Å"}, "sites": [{"relaxed_in": "r2SCAN", "place": "the interior of InP", "sort": "in place of P", "height_over_the_boundary_A": -14.1, "neighbours": "4 In at 2.26 Å", "replaces_atom": 37, "counts_as_the_interface": false, "energy_eV": {"r2SCAN": 0.01, "HSE06": 0.01}}, {"relaxed_in": "r2SCAN", "place": "the sixth atomic layer of InP", "sort": "in place of P", "height_over_the_boundary_A": -8.2, "neighbours": "4 In at 2.26 Å", "replaces_atom": 53, "counts_as_the_interface": false, "energy_eV": {"r2SCAN": 0.01}}, {"relaxed_in": "r2SCAN", "place": "the fourth atomic layer of InP", "sort": "in place of P", "height_over_the_boundary_A": -5.2, "neighbours": "4 In at 2.25 to 2.26 Å", "replaces_atom": 61, "counts_as_the_interface": true, "energy_eV": {"r2SCAN": 0.0, "HSE06": 0.0}, "band_offset_shift_eV": {"r2SCAN": -0.01, "HSE06": -0.01}}, {"relaxed_in": "r2SCAN", "place": "the second atomic layer of InP", "sort": "in place of P", "height_over_the_boundary_A": -2.3, "neighbours": "4 In at 2.25 to 2.26 Å", "replaces_atom": 69, "counts_as_the_interface": true, "energy_eV": {"r2SCAN": 0.01, "HSE06": 0.01}, "band_offset_shift_eV": {"r2SCAN": -0.01, "HSE06": -0.01}}, {"relaxed_in": "r2SCAN", "place": "the first atomic layer of In₀.₅Ga₀.₅As", "sort": "in place of As", "height_over_the_boundary_A": 0.8, "neighbours": "1 Ga at 2.02 Å and 3 In at 2.26 to 2.29 Å", "replaces_atom": 77, "counts_as_the_interface": true, "energy_eV": {"r2SCAN": 0.03}, "band_offset_shift_eV": {"r2SCAN": -0.04}}, {"relaxed_in": "r2SCAN", "place": "the interior of In₀.₅Ga₀.₅As", "sort": "in place of As", "height_over_the_boundary_A": 15.4, "neighbours": "2 Ga at 2.05 Å and 2 In at 2.30 Å", "replaces_atom": 117, "counts_as_the_interface": false, "energy_eV": {"r2SCAN": 0.11, "HSE06": 0.09}}], "change_in_an_electrons_potential_energy": {"about": "In r²SCAN, with the dopant on that lowest site: the median over the other atoms in slices of 4 Å, against the deep atoms of InP.", "height_over_the_boundary_A": [-26, -22, -19, -14, -10, -6, -2, 2, 6, 10, 14, 18, 22, 26, 29], "eV": [0.0, 0.0, 0.0, 0.0, 0.02, 0.09, 0.01, 0.0, 0.0, 0.0, 0.0, 0.0, 0.0, 0.0, 0.0]}, "structures": {"about": "Cartesian positions in Å, both relaxed in r²SCAN. The doped one has the lowest site at the interface, and began from PET-MAD's relaxed structure. Atoms count from 1.", "cell": [[8.3534, 0.0, 0.0], [0.0, 8.3534, 0.0], [0.0, 0.0, 59.037]], "boundary_z": 28.12, "clean": ["In 0.000 0.000 0.768", "In 4.177 4.177 0.768", "In 4.176 0.000 0.716", "In 0.000 4.177 0.716", "P 2.101 0.021 2.221", "P 6.277 4.197 2.221", "P 6.252 -0.022 2.221", "P 2.076 4.154 2.221", "In 2.088 2.088 3.721", "In 6.265 6.264 3.720", "In 2.088 6.264 3.679", "In 6.265 2.088 3.679", "P 4.186 2.090 5.176", "P 0.010 6.267 5.176", "P 4.166 6.262 5.176", "P -0.011 2.085 5.176", "In 0.000 -0.001 6.656", "In 4.176 4.176 6.656", "In 4.176 -0.001 6.651", "In 0.000 4.176 6.650", "P 2.089 0.001 8.130", "P 6.266 4.178 8.130", "P 6.264 -0.003 8.130", "P 2.087 4.174 8.130", "In 2.088 2.087 9.609", "In 6.265 6.264 9.609", "In 2.088 6.264 9.604", "In 6.264 2.088 9.604", "P 4.177 2.088 11.083", "P 0.001 6.264 11.083", "P 4.175 6.264 11.083", "P -0.002 2.087 11.083", "In -0.001 -0.001 12.560", "In 4.176 4.176 12.560", "In 4.176 -0.001 12.560", "In 0.000 4.176 12.560", "P 2.088 -0.001 14.037", "P 6.264 4.176 14.037", "P 6.265 -0.001 14.037", "P 2.088 4.176 14.037", "In 2.088 2.088 15.514", "In 6.264 6.264 15.514", "In 2.088 6.264 15.514", "In 6.264 2.088 15.514", "P 4.176 2.087 16.990", "P -0.001 6.263 16.990", "P 4.176 6.265 16.990", "P 0.000 2.089 16.990", "In -0.001 -0.001 18.465", "In 4.176 4.176 18.465", "In 4.176 -0.001 18.469", "In -0.001 4.176 18.469", "P 2.085 -0.002 19.944", "P 6.262 4.175 19.944", "P 6.267 0.001 19.944", "P 2.090 4.178 19.944", "In 2.087 2.088 21.418", "In 6.264 6.265 21.418", "In 2.088 6.265 21.423", "In 6.264 2.088 21.423", "P 4.173 2.078 22.897", "P -0.004 6.255 22.897", "P 4.178 6.275 22.898", "P 0.002 2.098 22.898", "In -0.001 0.000 24.353", "In 4.175 4.177 24.353", "In 4.176 0.000 24.395", "In -0.001 4.177 24.395", "P 2.066 -0.012 25.853", "P 6.242 4.165 25.853", "P 6.285 0.013 25.853", "P 2.109 4.189 25.853", "In 2.088 2.089 27.306", "In 6.264 6.266 27.306", "In 2.088 6.266 27.358", "In 6.265 2.089 27.358", "As 4.150 1.977 28.914", "As -0.026 6.154 28.914", "As 4.202 6.379 28.914", "As 0.026 2.202 28.914", "In -0.002 0.001 30.340", "In 4.175 4.178 30.341", "Ga 4.175 0.001 30.397", "Ga -0.001 4.178 30.397", "As 2.157 -0.106 31.833", "As 6.334 4.071 31.833", "As 6.193 0.108 31.834", "As 2.017 4.284 31.834", "In 2.087 2.089 33.274", "In 6.263 6.266 33.274", "Ga 2.087 6.266 33.320", "Ga 6.264 2.090 33.320", "As 4.248 2.003 34.763", "As 0.071 6.180 34.763", "As 4.103 6.353 34.763", "As -0.073 2.176 34.763", "In -0.001 0.001 36.225", "In 4.175 4.178 36.225", "Ga 4.176 0.001 36.231", "Ga -0.001 4.178 36.231", "As 2.169 -0.085 37.693", "As 6.346 4.092 37.693", "As 6.182 0.087 37.693", "As 2.005 4.264 37.694", "In 2.087 2.089 39.156", "In 6.264 6.266 39.156", "Ga 2.087 6.266 39.161", "Ga 6.264 2.089 39.162", "As 4.258 2.006 40.624", "As 0.081 6.183 40.624", "As 4.094 6.350 40.624", "As -0.083 2.173 40.624", "In -0.001 0.001 42.090", "In 4.176 4.178 42.090", "Ga 4.175 0.001 42.090", "Ga -0.001 4.178 42.090", "As 2.171 -0.082 43.555", "As 6.347 4.094 43.555", "As 6.181 0.084 43.555", "As 2.004 4.261 43.555", "In 2.088 2.089 45.021", "In 6.264 6.266 45.021", "Ga 2.088 6.266 45.021", "Ga 6.265 2.089 45.021", "As 4.260 2.006 46.486", "As 0.083 6.183 46.486", "As 4.093 6.348 46.487", "As -0.084 2.171 46.487", "In -0.001 0.000 47.954", "In 4.176 4.177 47.954", "Ga 4.176 0.000 47.950", "Ga -0.001 4.177 47.950", "As 2.174 -0.081 49.417", "As 6.350 4.095 49.417", "As 6.178 0.083 49.417", "As 2.002 4.259 49.417", "In 2.088 2.089 50.886", "In 6.265 6.266 50.885", "Ga 2.088 6.265 50.879", "Ga 6.265 2.089 50.880", "As 4.263 2.015 52.348", "As 0.086 6.192 52.348", "As 4.090 6.338 52.348", "As -0.087 2.161 52.348", "In 0.000 0.000 53.837", "In 4.177 4.176 53.837", "Ga 4.176 0.000 53.791", "Ga 0.000 4.176 53.791", "As 2.195 -0.071 55.278", "As 6.372 4.106 55.278", "As 6.158 0.070 55.277", "As 1.981 4.247 55.277", "In 2.088 2.088 56.770", "In 6.265 6.265 56.770", "Ga 2.088 6.264 56.714", "Ga 6.265 2.088 56.714", "As 4.289 2.114 58.197", "As 0.112 6.291 58.197", "As 4.064 6.239 58.197", "As -0.112 2.062 58.197"], "doped": ["In -0.002 0.017 0.862", "In 4.175 4.194 0.863", "In 4.175 0.017 0.812", "In -0.002 4.194 0.810", "P 2.098 0.038 2.322", "P 6.276 4.216 2.322", "P 6.252 -0.004 2.322", "P 2.074 4.174 2.322", "In 2.084 2.106 3.827", "In 6.263 6.282 3.829", "In 2.084 6.283 3.788", "In 6.262 2.106 3.786", "P 4.183 2.109 5.287", "P 0.007 6.285 5.294", "P 4.164 6.280 5.289", "P -0.013 2.104 5.290", "In -0.005 0.020 6.778", "In 4.172 4.194 6.773", "In 4.172 0.019 6.768", "In -0.004 4.193 6.773", "P 2.087 0.023 8.256", "P 6.259 4.194 8.256", "P 6.257 0.018 8.256", "P 2.085 4.190 8.256", "In 2.089 2.106 9.745", "In 6.257 6.283 9.736", "In 2.085 6.283 9.732", "In 6.254 2.106 9.741", "P 4.172 2.106 11.239", "P -0.005 6.283 11.210", "P 4.170 6.283 11.220", "P -0.007 2.106 11.217", "In -0.006 0.015 12.693", "In 4.170 4.205 12.715", "In 4.170 0.008 12.715", "In -0.006 4.197 12.693", "P 2.071 0.006 14.187", "P 6.269 4.206 14.187", "P 6.270 0.007 14.186", "P 2.071 4.205 14.187", "In 2.077 2.106 15.649", "In 6.289 6.284 15.690", "In 2.051 6.283 15.691", "In 6.264 2.106 15.648", "P 4.171 2.105 17.109", "P -0.007 6.282 17.237", "P 4.171 6.284 17.123", "P -0.006 2.107 17.136", "In -0.007 0.074 18.682", "In 4.170 4.193 18.584", "In 4.166 0.020 18.588", "In -0.008 4.139 18.686", "P 2.124 0.063 20.117", "P 6.209 4.149 20.114", "P 6.212 0.065 20.113", "P 2.129 4.146 20.114", "In 2.303 2.105 21.678", "In 6.237 6.284 21.505", "In 2.102 6.279 21.507", "In 6.036 2.106 21.678", "N 4.167 2.101 22.947", "P -0.009 6.277 22.949", "P 4.171 6.289 22.982", "P -0.007 2.122 22.923", "In -0.007 0.041 24.374", "In 4.170 3.970 24.206", "In 4.170 0.245 24.231", "In -0.012 4.181 24.417", "P 2.111 0.062 25.783", "P 6.187 4.143 25.793", "P 6.228 0.082 25.785", "P 2.146 4.169 25.784", "In 2.079 2.116 27.289", "In 6.199 6.294 27.196", "In 2.143 6.293 27.243", "In 6.256 2.109 27.343", "As 4.140 1.998 28.897", "As -0.029 6.181 28.769", "As 4.197 6.399 28.878", "As 0.017 2.227 28.889", "In -0.004 -0.004 30.271", "In 4.172 4.201 30.311", "Ga 4.172 0.021 30.368", "Ga -0.007 4.234 30.326", "As 2.143 -0.088 31.792", "As 6.341 4.109 31.791", "As 6.201 0.124 31.791", "As 2.003 4.323 31.788", "In 2.075 2.118 33.226", "In 6.265 6.293 33.250", "Ga 2.083 6.294 33.293", "Ga 6.273 2.117 33.275", "As 4.246 2.028 34.717", "As 0.070 6.205 34.744", "As 4.101 6.376 34.738", "As -0.074 2.201 34.737", "In 0.000 0.028 36.208", "In 4.175 4.196 36.199", "Ga 4.175 0.031 36.205", "Ga -0.002 4.202 36.215", "As 2.172 -0.059 37.680", "As 6.343 4.114 37.680", "As 6.181 0.112 37.678", "As 2.008 4.285 37.679", "In 2.089 2.113 39.152", "In 6.263 6.290 39.147", "Ga 2.090 6.289 39.153", "Ga 6.264 2.113 39.156", "As 4.258 2.028 40.627", "As 0.081 6.205 40.622", "As 4.095 6.371 40.625", "As -0.082 2.194 40.625", "In 0.001 0.022 42.097", "In 4.177 4.200 42.098", "Ga 4.177 0.022 42.099", "Ga 0.000 4.200 42.097", "As 2.171 -0.063 43.571", "As 6.348 4.116 43.570", "As 6.183 0.104 43.570", "As 2.005 4.281 43.570", "In 2.089 2.109 45.043", "In 6.265 6.286 45.044", "Ga 2.088 6.285 45.044", "Ga 6.266 2.109 45.043", "As 4.261 2.025 46.516", "As 0.083 6.203 46.517", "As 4.094 6.365 46.516", "As -0.082 2.190 46.516", "In 0.000 0.020 47.992", "In 4.178 4.194 47.991", "Ga 4.177 0.018 47.986", "Ga 0.001 4.196 47.987", "As 2.174 -0.064 49.462", "As 6.352 4.112 49.462", "As 6.179 0.098 49.461", "As 2.004 4.276 49.461", "In 2.089 2.106 50.937", "In 6.266 6.282 50.937", "Ga 2.090 6.282 50.931", "Ga 6.265 2.105 50.932", "As 4.263 2.033 52.407", "As 0.087 6.209 52.407", "As 4.092 6.354 52.407", "As -0.086 2.177 52.407", "In 0.001 0.017 53.903", "In 4.177 4.193 53.903", "Ga 4.177 0.017 53.857", "Ga 0.000 4.193 53.857", "As 2.196 -0.053 55.351", "As 6.371 4.124 55.351", "As 6.159 0.087 55.351", "As 1.982 4.263 55.351", "In 2.088 2.105 56.851", "In 6.265 6.283 56.850", "Ga 2.088 6.282 56.795", "Ga 6.265 2.106 56.795", "As 4.288 2.131 58.285", "As 0.111 6.308 58.284", "As 4.065 6.256 58.285", "As -0.112 2.080 58.284"]}, "run_times": ["r²SCAN relaxation in our DFT code, 7 runs (160 atoms): 236 to 527 s each on 16 vCPUs (AMD EPYC).", "search of the dopant's sites with the learned potential PET-MAD (160 atoms): 188 s on 16 vCPUs (AMD EPYC).", "r²SCAN single point in our DFT code, 12 runs (2 to 160 atoms): 6 to 139 s each on 16 vCPUs (AMD EPYC).", "r²SCAN single point in our DFT code (160 atoms): 362 s on 60 vCPUs (Intel Xeon).", "r²SCAN single point in our DFT code, 10 runs (160 to 320 atoms): 263 to 538 s each on 32 vCPUs (AMD EPYC).", "HSE06 single point in our DFT code, 10 runs (160 atoms): 150 to 213 s each on 32 vCPUs (AMD EPYC, Intel Xeon).", "HSE06 single point in our DFT code, 2 runs (2 atoms): 7 to 9 s each on 16 vCPUs (AMD EPYC).", "r²SCAN relaxation in our DFT code, 4 runs (320 atoms): 201 to 547 s each on 32 vCPUs (AMD EPYC).", "r²SCAN band edges of a bulk crystal in our DFT code, 4 runs (2 to 8 atoms): 5 to 19 s each on 16 vCPUs (AMD EPYC).", "HSE06 band edges of a bulk crystal in our DFT code, 2 runs (2 to 8 atoms): 9 to 37 s each on 16 vCPUs (AMD EPYC)."]}